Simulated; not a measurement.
{"formula": "SrAgF6", "space_group": "P-1", "property": "electronic permittivity and Born charges", "method": {"name": "HSE06 perturbation theory, with the ions held, on the structure from r²SCAN, in its magnetic order", "program": "dft", "known_error": "In our tests of HSE06 on 15 magnetic insulators, beside four in which it gave no value or didn't finish, the electronic permittivity was typically 6% from the measured one, and no crystal's mean error was much over 10%, except in two compounds of Eu, whose values were 20 and 51% too high, but no tested crystal had a moment on a 4d or 5d metal."}, "notes": ["The indices and the reflectance, at normal incidence, hold well below the gap and above the vibrations, and the polarisability is by Clausius and Mossotti's relation. A single permittivity is a mean over directions, and the single index and the reflectance follow from the mean electronic permittivity. The principal indices are listed lowest first, and the birefringence is their spread.", "Tensors have x along a and y in the plane of a and b, and a Born tensor is that of the atom at its site's listed position, with a row for each direction of the field. An element's sites are numbered in the structure's order.", "The structure's stability wasn't tested in HSE06.", "The remaining notes are on the crystal's structure and ground state.", "r²SCAN can choose the wrong magnetic order, or give one to a crystal that really has none."], "caution": "Some of these results are doubtful; see the notes after them.", "structure": {"cell": {"a": 4.518, "b": 6.111, "c": 4.838, "alpha": 101.15, "beta": 82.37, "gamma": 127.31}, "sites": [["Ag", "1a", 0, 0, 0], ["Sr", "1g", 0, 0.5, 0.5], ["F", "2i", 0.1124, 0.7556, 0.0603], ["F", "2i", 0.2889, 1.0472, 0.6554], ["F", "2i", 0.4157, 0.3576, 0.2543]], "relaxed_in": "r²SCAN", "starting_structure": "a calculated one from the Alexandria database"}, "values": {"electronic_permittivity": 3.73, "refractive_index": 1.93, "principal_refractive_indices": [1.732, 1.796, 2.23], "birefringence": 0.498, "reflectance_below_the_gap": 0.101, "electronic_polarisability_Å3_per_formula_unit": 11.9, "electronic_permittivity_tensor": [[3.24, 0.2, 0.12], [0.2, 3.97, 0.97], [0.12, 0.97, 3.99]], "born_charges_e": [{"site": "Ag", "mean": 2.86, "tensor": [[2.78, -0.07, -0.33], [-0.4, 2.84, 0.05], [-0.15, 0.33, 2.96]]}, {"site": "Sr", "mean": 2.94, "tensor": [[2.84, -0.2, 0.22], [0.06, 2.86, 0.58], [-0.14, 0.2, 3.11]]}, {"site": "F1", "mean": -0.85, "tensor": [[-1.07, 0.65, -0.17], [0.57, -0.99, 0.29], [-0.14, 0.1, -0.49]]}, {"site": "F2", "mean": -0.86, "tensor": [[-0.73, -0.21, 0.5], [-0.1, -0.56, 0.18], [0.61, 0.23, -1.3]]}, {"site": "F3", "mean": -1.18, "tensor": [[-1.01, -0.31, -0.28], [-0.3, -1.3, -0.79], [-0.32, -0.59, -1.24]]}]}, "ground_state": {"method": "r²SCAN", "program": "dft", "energy_above_hull_meV_per_atom": 0, "magnetic_order": "antiferromagnetic"}, "notes_on_the_results": {"notes": ["Where the gap without exact exchange is narrow or closed, as it is here, HSE06's electronic permittivity can be far off.", "The remaining notes are on the crystal's structure and ground state.", "The crystal's relaxation moved far from the starting structure.", "Without a U, the gap in r²SCAN of a compound with moments on an open d shell can be several times too narrow."]}, "run_times": {"this_property": ["HSE06 single point (16 atoms, 45 k-points, spin-polarised): 40 s on 16 vCPUs (AMD EPYC).", "HSE06 DFPT permittivity and Born charges with their ground state (16 atoms, 45 k-points, further k-points of its own for the field's response, spin-polarised): 7.3 min on 32 vCPUs (AMD EPYC).", "Together these used 4.1 vCPU-hours."]}}